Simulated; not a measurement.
{"material": "amorphous Al₇₂B₂₃Ca₅ oxide", "family": "silicate glasses and oxynitrides", "design": {"base": "Al", "second": "Ca", "second_percent": 5, "third": "B", "third_percent": 23, "fourth": null, "fourth_percent": 0, "nitrogen": 0}, "nominal_atomic_percent": {"Al": 29.09, "B": 9.29, "Ca": 2.02, "O": 59.6}, "method": "The learned potential PET-MAD-S 1.6 cooled 6 melts of about 99 atoms (starting temperature 3200 to 4000 K) at 88 to 110 K/ps, with its pressure corrected to DFT's, to 45% of their starting temperature, and then to 300 K in a few ps. r²SCAN+rVV10 then relaxed each glass's atoms and volume at 0 K. Springs kept the hot anions from pairing. So fast a quench leaves more disorder than a real glass has, and the composition may really crystallise or unmix. VASP then calculated the cells in r²SCAN+rVV10 at one k-point, without spin. A cell counts as relaxed if no force is over 0.15 eV/Å. A learned potential proposes how the ions follow a strain or a field, and directions in which it slides are pinned. That can leave one cell's modulus a fifth too high. The moduli are Voigt's averages, an upper bound. Neighbours are counted within 1.32 times the cation's usual distance to its three nearest anions, and their means are over the cations. The mean bond length averages each kind of bond's median. The formation energy is from the elements' crystals and molecules, whose runs had their own cutoff and k-meshes, with no correction. The electrons' responses are plain r²SCAN's. The spectrum is of independent electrons on a finer mesh, with the empty bands raised by HSE06's shift. Tauc's line is fitted where α is 30,000 to 200,000 per cm, and no gap is given where it ends well below the cells' lowest transitions. The index is at 633 nm, from ε∞ in a finite field, with that spectrum's dispersion.", "check_against_measurements": {"summary": "Against measurements on dense films and bulk glasses of oxides and oxynitrides, this method's mean error, and its root-mean-square error in a change, were: density 1% low and 5% (45 cases); Young's modulus 18% low and 21% (29 cases); index 1% high and 3% (34 cases); dielectric constant κ 3% low and 37% (76 cases); Tauc gap 13% low and 23% (31 cases, and 1 with no value). Over amorphous materials of all sorts, they were 1% high and 2% for 50 bond lengths, and 1% high and 13% for 53 coordination numbers. No formation energy or thermal conductivity was compared.", "properties": {"density": {"bar": "met", "least_change_taken_as_resolved": "12%"}, "Young's modulus": {"bar": "missed, with an error in a change of 21% (23% among films), against a bar of 11% and 64% for predicting no change", "least_change_taken_as_resolved": "26%"}, "refractive index": {"bar": "missed, with an error in a change of 4.1% among films, against a bar of 3.5% and 19% for predicting no change", "least_change_taken_as_resolved": "7%"}, "dielectric constant κ": {"bar": "missed, with an error in a change of 37% (45% among films), against a bar of 15% and 90% for predicting no change", "least_change_taken_as_resolved": "45%"}, "Tauc gap": {"bar": "missed, with an error in a change of 23%, against a bar of 9% and 39% for predicting no change", "least_change_taken_as_resolved": "26%"}, "mean bond length": {"bar": "missed, with an error in a change of 2.7% among films, against a bar of 2% and 22% for predicting no change", "least_change_taken_as_resolved": "4%"}, "mean coordination number": {"bar": "missed, with an error in a change of 13% (15% among films), against a bar of 10% and 69% for predicting no change", "least_change_taken_as_resolved": "17%"}}}, "density_g_per_cm3": {"mean": 2.869, "standard_error": 0.027, "cells": 6}, "youngs_modulus_gpa": {"mean": 120.572, "standard_error": 4.285, "cells": 6}, "refractive_index": {"mean": 1.637, "standard_error": 0.006, "cells": 4}, "static_dielectric_constant": {"mean": 7.598, "standard_error": 0.25, "cells": 4}, "tauc_gap_ev": {"mean": 5.985, "standard_error": 0.054, "cells": 4}, "mean_coordination": {"mean": 4.342, "standard_error": 0.039, "cells": 6}, "mean_bond_length_angstrom": {"mean": 1.788, "standard_error": 0.005, "cells": 6}, "formation_energy_ev_per_atom": {"mean": -3.069, "standard_error": 0.007, "cells": 6}, "reuss_lower_bound_on_youngs_modulus_gpa": 110.982, "neighbours": {"Al": {"O": {"number": 4.549, "median_distance_angstrom": 1.807}}, "B": {"O": {"number": 3.127, "median_distance_angstrom": 1.381}}, "Ca": {"O": {"number": 6.917, "median_distance_angstrom": 2.451}}, "O": {"Al": {"number": 2.223, "median_distance_angstrom": 1.807}, "B": {"number": 0.486, "median_distance_angstrom": 1.381}, "Ca": {"number": 0.234, "median_distance_angstrom": 2.451}}}, "spectrum": {"note": "Near and below the gap it includes the defect states that so fast a quench leaves.", "photon_energy_ev": [5.0, 5.5, 6.0, 6.5, 7.0, 7.5, 8.0, 8.5, 9.0], "epsilon_2": [0.0, 0.005, 0.022, 0.068, 0.19, 0.32, 0.547, 0.79, 1.14]}, "notes_on_the_results": {"remarks": ["HSE06's highest filled and lowest empty levels at Γ, which may be a defect's, lie 5.38, 5.27, 5.53, 5.33 eV apart in the cells. It puts the six levels on each side of the gap 1.18 eV further apart, on average, than r²SCAN does.", "Tauc's line is fitted to the cells' mean r²SCAN spectrum of independent electrons, raised by that much, where α is 30,000 to 200,000 cm⁻¹. α first reaches 10,000 cm⁻¹ at 6.40 eV and 100,000 cm⁻¹ at 7.85 eV.", "The cells' own indices are 1.633, 1.646, 1.648, 1.622, and those cells' mean density is 2.893 g/cm³."]}, "run_times": ["melt and quench on the learned potential PET-MAD-S 1.6 (with VASP's single points, to correct its pressure), 6 runs (99 atoms): 5,224 to 6,038 s each on 4 vCPUs (AMD EPYC).", "r²SCAN+rVV10 relaxation in VASP, 6 runs (99 atoms): 237 to 1,113 s each on 16 vCPUs (AMD EPYC, Intel Xeon).", "r²SCAN response to a field in VASP, 4 runs (99 atoms): 608 to 1,198 s each on 16 vCPUs (AMD EPYC, Intel Xeon).", "r²SCAN+rVV10 force constants in VASP, 4 runs (99 atoms): 351 to 543 s each on 16 vCPUs (AMD EPYC).", "r²SCAN+rVV10 elastic constants in VASP, 6 runs (99 atoms): 620 to 1,027 s each on 16 vCPUs (AMD EPYC, Intel Xeon).", "HSE06 levels in VASP, 4 runs (99 atoms): 94 to 122 s each on 16 vCPUs (AMD EPYC, Intel Xeon).", "r²SCAN optical spectrum in VASP, 4 runs (99 atoms): 240 to 527 s each on 16 vCPUs (AMD EPYC, Intel Xeon)."]}